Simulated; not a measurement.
{"formula": "C14H10O2N2Cl2", "space_group": "P-1", "property": "effective masses", "method": {"name": "r²SCAN+rVV10 without spin–orbit coupling or phonons, as the bare bands' conductivity masses, averaged over each edge's carriers at 300 K", "program": "The DFT code and BoltzTraP2 26.3.1"}, "notes": ["A carrier's mass is the harmonic mean over directions.", "The distance to the next band is the least at one k-point, among the states within 0.1 eV of the edge.", "A density-of-states mass gives the effective density of states at 300 K, and can lie under the conductivity mass where a band isn't parabolic.", "Coordinates of k are in the reciprocal axes of the conventional cell.", "The remaining notes are on the crystal's structure and ground state.", "In a crystal of molecules, the gap in r²SCAN+rVV10 was typically 35 to 45% narrower than by G₀W₀ in our tests."], "values": {"electron_mass_mₑ": 4.9, "electron_masses_by_direction_mₑ": {"at 17° from b": 2.3, "at 18° from the normal to the ab plane": 8.3, "at 6° from the normal to the bc plane": 20}, "electron_density_of_states_mass_mₑ": 5.5, "effective_density_of_conduction_states_at_300_K_per_cm3": 3.2e+20, "conduction_bottom_at": "zone-boundary point k = (0, 0.5, −0.5)", "distance_to_the_next_conduction_band_eV": 0.38, "hole_mass_mₑ": 4.8, "hole_masses_by_direction_mₑ": {"at 4° from b": 3.0, "at 4° from the normal to the bc plane": 3.9, "at 3° from the normal to the ab plane": 34}, "hole_density_of_states_mass_mₑ": 4.2, "effective_density_of_valence_states_at_300_K_per_cm3": 2.1e+20, "valence_top_at": "zone-boundary point k = (0, 0, 0.5)", "distance_to_the_next_valence_band_eV": 0.35}, "structure": {"cell": {"a": 4.79, "b": 5.787, "c": 11.512, "alpha": 91.98, "beta": 84.92, "gamma": 90.97}, "sites": [["C", "2i", 0.064, 0.2986, 0.3336], ["C", "2i", 0.0783, 0.3479, 0.8093], ["C", "2i", 0.1329, 0.4955, 0.1533], ["C", "2i", 0.1452, 0.5474, 0.6268], ["C", "2i", 0.1679, 0.1749, 0.8902], ["C", "2i", 0.2065, 0.3211, 0.224], ["C", "2i", 0.2129, 0.3708, 0.6972], ["H", "2i", 0.1157, 0.1616, 0.3897], ["H", "2i", 0.2471, 0.9102, 0.0483], ["H", "2i", 0.2395, 0.5115, 0.0669], ["H", "2i", 0.2541, 0.5623, 0.5409], ["H", "2i", 0.3721, 0.2026, 0.1937], ["O", "2i", 0.4163, 0.1275, 0.8972], ["N", "2i", 0.0371, 0.9219, 0.0392], ["Cl", "2i", 0.4583, 0.1726, 0.6376]], "relaxed_in": "r²SCAN+rVV10", "starting_structure": "a measured one from the Crystallography Open Database"}, "ground_state": {"method": "r²SCAN+rVV10", "program": "dft", "energy_above_hull_meV_per_atom": 313, "magnetic_order": "none"}, "notes_on_the_results": {"notes": ["The remaining notes are on the crystal's structure and ground state.", "Its volume ends 7% smaller than in the measured structure from which it began. The calculation leaves out thermal and zero-point expansion."], "on_the_method": {"known_error": "We have no test on crystals of molecules or on bands as narrow as its electrons' and holes', whose masses depend strongly on the functional, and whose real carriers often hop as small polarons."}}, "run_times": {"this_property": ["r²SCAN+rVV10 single point with band energies, 5 runs (30 atoms, 32 k-points): from 8 s (bands at 85 k-points) to 19 s (bands at 320 k-points) on 16 vCPUs (AMD EPYC), summing to 64 s.", "BoltzTraP2, band interpolation and Boltzmann transport (30 atoms, 4 bands, 409 irreducible k-points): 4 s on 4 vCPUs (AMD EPYC).", "Together these used 17 vCPU-minutes."]}}